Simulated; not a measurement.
{"material": "amorphous SiO₂/largely crystalline HfO₂ with an oxide layer of 50% Ca and 50% Y", "family": "dipole layers between amorphous silica and largely crystalline hafnia", "design": {"dopant": "Ca", "codopant": "Y", "share": 50}, "added_cations_1e14_per_cm2": {"Ca": 3.63, "Y": 3.63}, "method": "Learned potentials made this structure. NEP89 quenched the two films, and PET-MAD relaxed them, and then, with every mass set to 25 u, melted the middle of the stack at 5000 K, held it at 3200 K for 4.5 ps, cooled it to 1400 K in 9 ps and then to 100 K, and relaxed it. r²SCAN at 500 eV (PAW, Γ point, dipole correction) then relaxed it for up to 12 steps, towards 0.12 eV/Å. Atoms tagged 0 stayed where the potentials put them, and those tagged 2 moved as one body. The undoped stacks' and crystalline oxides' values were calculated beforehand in the DFT code, with the same PAW files. A threshold shift is the vacuum step of a blank, which is the same stack with a layer of HfO₂, less this stack's.", "check_against_measurements": "This method missed its check: for six elements, differences between mean shifts were 0.32 V off, where 0.25 was allowed and predicting no change gives 0.44. That supports a large change's direction, and not its size. The other quantities are unchecked. No measured shift was compared for Ca. Measured with Y alone, in other stacks: −0.14 V for 0.1 nm of its oxide, and −0.22 V for 0.7 nm (Zheng et al., IEEE Transactions on Electron Devices, 2022).", "limits": "There is no silicon channel, gate metal or fixed charge, and the layer was put at the interface by hand. The potentials have no explicit long-range electrostatics. PET-MAD's energies favour large dipoles more than r²SCAN's do, so it probably exaggerates differences between layers. The slab's free faces can set its gap. The melt's height is fixed by an assumed volume for each oxide, which the added thickness mostly repeats.", "note": "This is one small glass. Its step scatters from glass to glass by 0.6 to 1.2 V, depending on the layer, so only the mean of many is a prediction. A state's shares are as the DFT code divides it among the atoms, and another division would give other shares.", "zero_of_the_shifts": "The blank only adds HfO₂ to HfO₂, which should shift nothing, yet its vacuum step lies 0.26 ± 0.05 V from that of the stack with no layer, for an unknown cause. So the zero of these shifts is unsure by about that much, and those from the blank were mostly more negative than the measured ones.", "threshold_shift_of_all_cells_V": {"mean": -0.735, "standard_error": 0.08, "cells": 128, "mean_from_the_stack_with_no_layer": -0.47}, "r2SCAN": {"vacuum_step_hafnia_less_silica_eV": -0.362, "slab_gap_eV": 4.249, "highest_filled_state_shares": {"O": 0.94, "Si": 0.0, "Hf": 0.04, "Ca": 0.02, "Y": 0.0}, "lowest_empty_state_shares": {"O": 0.63, "Si": 0.11, "Hf": 0.13, "Ca": 0.03, "Y": 0.1}, "threshold_shift_V": -0.372, "largest_force_left_eV_per_angstrom": 1.408, "dopants": {"Ca": {"effective_coordination_number": 5.86, "oxygen_bond_angstrom": 2.405, "share_of_its_oxygens_on_Si": 0.55, "share_of_its_oxygens_on_Hf": 0.5}, "Y": {"effective_coordination_number": 5.13, "oxygen_bond_angstrom": 2.241, "share_of_its_oxygens_on_Si": 0.72, "share_of_its_oxygens_on_Hf": 0.28}}, "Si_O_Si_bridges": 41, "oxygens_on_one_Si": 14, "O_O_bonds": 0}, "structure_from_the_learned_potentials": {"cell_angstrom": [10.5, 10.5, 29.0], "elements": "O O Si O O O O O O O Si O O O Si Si O O Si Si O O Si Si O O Si O Si Si O Si Si Si Si Si O Si Si O Si O Si O O O O O Si O O O O O O Si O O O O O O O Si O O Si O O O O O O Hf Hf Hf O O O Hf O O O O O Hf O O O Hf Hf Hf O O O Hf O O O O O Hf O O O O O O O Hf O O O O Hf O Hf O O Hf Hf O O O Hf O O O O O Hf O Hf Hf Hf Hf O Hf O O O Hf O Hf O O Ca Y O Ca Ca O O O Y Y O O O O Y Ca", "tags": "101000101101001011110110100000111000111111111010111100001000001000010111221122212111221111121222212112122121221211111212211122222221111211122221111111111111111111", "positions_angstrom": [[8.419, 8.816, 10.131], [10.096, 2.97, 6.206], [1.05, 9.839, 11.532], [10.276, 7.886, 8.329], [8.275, 9.634, 7.686], [0.673, 5.413, 7.448], [8.2, 4.684, 10.593], [6.567, 9.819, 5.541], [1.073, 6.257, 9.88], [0.942, 0.524, 12.594], [7.968, 6.648, 6.555], [4.833, 2.889, 13.594], [10.433, 0.871, 7.751], [6.603, 4.826, 8.547], [6.189, 9.222, 13.248], [10.237, 1.318, 6.196], [4.282, 3.644, 16.107], [8.559, 2.417, 13.185], [7.999, 1.681, 11.881], [1.419, 4.991, 10.824], [8.426, 7.992, 5.699], [3.822, 2.206, 11.282], [5.19, 2.759, 11.982], [3.906, 7.888, 8.105], [4.032, 7.119, 12.046], [9.047, 0.356, 5.572], [1.273, 0.52, 8.582], [5.052, 3.951, 6.726], [8.095, 9.594, 6.073], [8.754, 8.41, 8.638], [5.709, 4.152, 11.258], [3.977, 8.516, 11.274], [3.161, 2.674, 9.86], [2.573, 0.771, 6.042], [4.541, 2.48, 7.176], [5.128, 10.182, 6.206], [2.478, 9.051, 11.779], [8.55, 5.533, 15.41], [8.716, 9.085, 11.667], [7.568, 8.427, 12.62], [6.678, 5.106, 10.176], [5.144, 9.464, 11.993], [3.846, 3.906, 14.58], [2.65, 4.195, 10.104], [1.544, 5.416, 12.347], [2.347, 10.496, 7.477], [6.386, 1.692, 11.776], [4.578, 6.407, 7.956], [9.288, 3.6, 10.153], [0.16, 3.903, 10.966], [6.401, 6.533, 10.753], [8.711, 2.141, 10.507], [7.896, 7.128, 8.124], [5.435, 1.147, 6.888], [3.135, 2.264, 6.38], [9.962, 4.317, 7.168], [8.524, 0.145, 12.095], [4.354, 2.448, 8.783], [2.32, 7.533, 7.866], [6.473, 6.124, 6.198], [8.878, 5.3, 6.445], [1.109, 0.936, 5.361], [4.053, 8.482, 9.643], [0.96, 6.769, 8.342], [9.624, 3.639, 8.615], [4.681, 8.892, 7.091], [5.628, 5.337, 7.349], [1.89, 1.839, 9.325], [3.78, 10.468, 5.282], [10.294, 8.779, 11.94], [7.543, 5.508, 14.159], [0.941, 10.083, 9.89], [5.829, 5.596, 21.707], [7.084, 2.094, 23.288], [8.492, 3.887, 18.424], [6.053, 2.025, 19.596], [8.552, 5.598, 21.894], [5.829, 2.094, 21.706], [5.792, 0.345, 23.663], [3.003, 7.029, 17.618], [5.79, 7.351, 23.663], [1.952, 0.38, 19.562], [9.885, 2.191, 18.081], [2.661, 7.242, 15.745], [0.537, 3.846, 23.655], [9.668, 7.346, 22.182], [7.055, 3.792, 19.832], [9.915, 7.307, 20.033], [8.228, 10.483, 16.35], [3.402, 0.348, 17.892], [8.696, 0.404, 18.323], [7.086, 9.093, 23.288], [4.72, 2.041, 18.099], [3.304, 2.097, 21.903], [5.832, 9.091, 21.705], [9.666, 3.846, 22.181], [0.538, 0.346, 23.656], [4.588, 3.838, 19.986], [8.554, 9.095, 21.895], [2.449, 9.029, 17.96], [7.531, 5.959, 18.742], [4.416, 7.349, 22.193], [7.224, 0.32, 19.759], [8.233, 7.344, 23.712], [2.978, 3.846, 23.715], [5.016, 7.415, 20.03], [5.79, 3.848, 23.664], [2.117, 2.226, 17.779], [8.231, 3.846, 23.707], [1.828, 9.095, 23.288], [9.88, 3.846, 20.068], [0.536, 7.346, 23.656], [5.127, 9.51, 17.67], [7.48, 8.686, 18.353], [5.815, 5.544, 19.613], [0.154, 1.93, 15.037], [0.835, 2.068, 19.541], [0.58, 5.59, 21.699], [8.185, 4.315, 16.469], [1.83, 5.594, 23.287], [7.085, 5.596, 23.288], [1.907, 7.165, 19.449], [4.641, 0.302, 20.011], [4.219, 5.361, 14.005], [9.667, 0.347, 22.183], [3.301, 9.099, 21.903], [2.977, 0.347, 23.718], [3.302, 5.598, 21.901], [0.576, 2.094, 21.701], [8.233, 0.345, 23.71], [4.418, 0.347, 22.194], [9.954, 0.367, 20.019], [8.965, 7.292, 18.195], [0.961, 9.081, 19.498], [5.889, 9.228, 19.554], [4.418, 3.848, 22.191], [1.978, 3.79, 19.78], [3.458, 3.757, 18.196], [2.03, 5.21, 17.672], [0.578, 9.091, 21.701], [8.55, 2.095, 21.894], [1.83, 2.096, 23.287], [2.976, 7.346, 23.716], [0.817, 5.453, 19.577], [3.679, 0.635, 15.965], [2.288, 3.524, 14.4], [0.073, 3.736, 13.39], [6.007, 6.206, 12.903], [5.672, 8.048, 14.252], [0.601, 3.701, 16.412], [5.683, 1.835, 16.007], [6.648, 10.407, 14.245], [4.541, 5.682, 18.041], [9.992, 5.445, 18.042], [9.153, 0.68, 14.446], [6.725, 8.85, 16.175], [8.352, 7.055, 16.181], [10.063, 9.119, 18.058], [10.093, 5.24, 14.963], [7.375, 2.082, 17.975], [2.602, 6.758, 13.679], [2.203, 1.22, 14.41]]}, "structure_after_r2SCAN": {"cell_angstrom": [10.5, 10.5, 29.0], "elements": "O O Si O O O O O O O Si O O O Si Si O O Si Si O O Si Si O O Si O Si Si O Si Si Si Si Si O Si Si O Si O Si O O O O O Si O O O O O O Si O O O O O O O Si O O Si O O O O O O Hf Hf Hf O O O Hf O O O O O Hf O O O Hf Hf Hf O O O Hf O O O O O Hf O O O O O O O Hf O O O O Hf O Hf O O Hf Hf O O O Hf O O O O O Hf O Hf Hf Hf Hf O Hf O O O Hf O Hf O O Ca Y O Ca Ca O O O Y Y O O O O Y Ca", "tags": "101000101101001011110110100000111000111111111010111100001000001000010111221122212111221111121222212112122121221211111212211122222221111211122221111111111111111111", "positions_angstrom": [[8.422, 8.858, 10.11], [10.096, 2.97, 6.206], [1.142, 9.712, 11.478], [10.276, 7.886, 8.329], [8.275, 9.634, 7.686], [0.673, 5.413, 7.448], [8.212, 4.587, 10.619], [6.567, 9.819, 5.541], [1.062, 6.241, 9.861], [1.1, 0.365, 12.604], [7.968, 6.648, 6.555], [5.055, 2.836, 13.461], [10.433, 0.871, 7.751], [6.603, 4.826, 8.547], [6.234, 9.264, 13.223], [10.237, 1.318, 6.196], [5.029, 3.626, 15.99], [8.602, 2.427, 13.093], [8.064, 1.621, 11.823], [1.444, 4.959, 10.754], [8.426, 7.992, 5.699], [3.827, 2.186, 11.287], [5.296, 2.708, 11.838], [3.906, 7.888, 8.105], [4.165, 7.003, 12.114], [9.047, 0.356, 5.572], [1.273, 0.52, 8.582], [5.052, 3.951, 6.726], [8.095, 9.594, 6.073], [8.754, 8.41, 8.638], [5.723, 4.078, 11.096], [4.038, 8.363, 11.299], [3.163, 2.661, 9.847], [2.573, 0.771, 6.042], [4.541, 2.48, 7.176], [5.128, 10.182, 6.206], [2.536, 8.933, 11.629], [9.296, 5.865, 15.142], [8.811, 9.092, 11.629], [7.633, 8.487, 12.551], [6.716, 5.07, 10.157], [5.148, 9.408, 12.008], [4.52, 4.021, 14.556], [2.681, 4.189, 10.029], [1.575, 5.356, 12.262], [2.347, 10.496, 7.477], [6.457, 1.606, 11.613], [4.578, 6.407, 7.956], [9.31, 3.531, 10.139], [0.199, 3.855, 10.898], [6.541, 6.512, 10.735], [8.774, 2.053, 10.437], [7.896, 7.128, 8.124], [5.435, 1.147, 6.888], [3.135, 2.264, 6.38], [9.962, 4.317, 7.168], [8.718, 0.146, 12.067], [4.354, 2.448, 8.783], [2.32, 7.533, 7.866], [6.473, 6.124, 6.198], [8.878, 5.3, 6.445], [1.109, 0.936, 5.361], [4.14, 8.399, 9.65], [0.96, 6.769, 8.342], [9.624, 3.639, 8.615], [4.681, 8.892, 7.091], [5.628, 5.337, 7.349], [1.89, 1.831, 9.333], [3.78, 10.468, 5.282], [10.361, 8.702, 11.871], [8.514, 5.668, 13.708], [0.948, 10.066, 9.865], [6.481, 5.716, 21.365], [7.736, 2.214, 22.947], [9.132, 3.995, 18.039], [6.673, 2.144, 19.262], [9.204, 5.718, 21.552], [6.482, 2.214, 21.365], [6.444, 0.465, 23.322], [3.671, 7.138, 17.424], [6.442, 7.471, 23.321], [2.557, 0.533, 19.201], [10.484, 2.32, 17.698], [3.156, 7.316, 15.621], [1.189, 3.966, 23.313], [10.32, 7.466, 21.84], [7.695, 3.927, 19.424], [10.536, 7.458, 19.708], [8.882, 10.612, 15.948], [3.9, 0.519, 17.49], [9.296, 0.503, 17.985], [7.738, 9.213, 22.947], [5.264, 2.069, 17.846], [3.956, 2.217, 21.561], [6.485, 9.211, 21.363], [10.319, 3.966, 21.839], [1.19, 0.466, 23.314], [5.252, 3.948, 19.677], [9.206, 9.215, 21.553], [3.178, 9.129, 17.756], [8.151, 6.15, 18.394], [5.068, 7.469, 21.851], [7.859, 0.468, 19.445], [8.886, 7.464, 23.37], [3.631, 3.966, 23.373], [5.631, 7.562, 19.625], [6.443, 3.968, 23.322], [2.68, 2.411, 17.462], [8.884, 3.966, 23.365], [2.481, 9.215, 22.947], [10.498, 3.96, 19.699], [1.189, 7.466, 23.314], [5.818, 9.87, 17.293], [8.142, 8.889, 18.047], [6.475, 5.676, 19.275], [0.681, 2.42, 14.479], [1.424, 2.209, 19.199], [1.232, 5.71, 21.357], [8.931, 4.544, 16.072], [2.482, 5.714, 22.945], [7.738, 5.716, 22.946], [2.522, 7.283, 19.189], [5.288, 0.423, 19.745], [5.028, 5.421, 14.04], [10.319, 0.467, 21.841], [3.954, 9.219, 21.561], [3.63, 0.467, 23.376], [3.955, 5.718, 21.559], [1.229, 2.214, 21.359], [8.885, 0.465, 23.368], [5.07, 0.467, 21.852], [10.57, 0.494, 19.658], [9.618, 7.45, 17.907], [1.609, 9.214, 19.187], [6.492, 9.406, 19.224], [5.071, 3.968, 21.85], [2.605, 3.886, 19.537], [4.092, 3.853, 17.959], [2.68, 5.312, 17.46], [1.231, 9.211, 21.359], [9.202, 2.215, 21.553], [2.483, 2.216, 22.945], [3.628, 7.466, 23.374], [1.457, 5.554, 19.264], [3.957, 0.813, 15.568], [2.91, 4.119, 14.427], [-0.273, 4.174, 13.227], [6.562, 6.362, 12.915], [5.992, 8.06, 14.284], [1.26, 3.952, 16.124], [6.264, 1.698, 15.742], [6.714, 10.502, 14.114], [5.2, 5.748, 17.718], [10.626, 5.605, 17.725], [9.893, 0.858, 14.119], [7.337, 9.003, 15.905], [8.911, 7.296, 15.88], [10.738, 9.249, 17.709], [10.9, 5.744, 14.82], [7.965, 2.185, 17.596], [2.849, 6.228, 13.817], [2.729, 1.617, 13.869]]}, "run_times": ["melt and quench of 2 cells with the learned potential PET-MAD, 64 runs (162 atoms): 2,284 to 5,014 s each on 4 vCPUs (AMD EPYC, Intel Xeon).", "r²SCAN relaxation, 128 runs (162 atoms): 101 to 951 s each on 16 vCPUs (AMD EPYC, Intel Xeon).", "HSE06 single point, 4 runs (162 atoms): 421 to 576 s each on 16 vCPUs (AMD EPYC)."]}